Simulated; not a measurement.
{"series": "A free film of ZrO2 with faces that come from the fluorite cube's {110}, 8 layers of cations thick, at its crystal's own lattice, bare", "what_changes": "the phase and its face", "about": "These values are gathered from the members' own records, and the series may have further members that aren't given here. A pair of members is compared in the methods that have both. The methods disagree on it if two put it in opposite orders, each by more than any stated margin, and it's otherwise too close to tell if one is within that margin. Signs are counted likewise. A percentage is null where the mean size is within the margin. Agreement between methods doesn't show that they're right.", "quantities": [{"quantity": "the mean surface energy of its two faces, in J/m²", "methods_and_checks": ["Single points, in VASP unless another code is named, on r²SCAN+rVV10 structures that the learned potential PET-MAD searched, at 0 K with static nuclei. One-shot HSE06 is HSE06's energy and levels on r²SCAN+rVV10's orbitals, without self-consistency. r²SCAN+rVV10's bare surface energies, as means over Wulff shapes, against 17 measured on oxides, nearly all by calorimetry on powders: 28% off on average (our mark is 25%), and 7 are too large in size; the changes between them are 79% off (mark 50%), and 37 of 49 go the right way. This missed our marks. The measurements disagree too: monoclinic ZrO2 has 3.45 J/m² by its heat of solution (Radha et al., 2009), and 1.93 by that of adsorbing water (Drazin and Castro, 2015). r²SCAN+rVV10's shifts of the outer atoms, against 18 from diffraction on TiO2, Al2O3, MgO and ZnO: 64% off on average (our mark is 40%), and 12 are too large in size; 16 of 18 have the right sign. This missed our marks. A search with twice the effort, from another seed, found a lower form, by over 0.02 J/m², in 0 of 40 bare films that keep their phase. The largest gain was 0.00 J/m², or 0% of their mean surface energy. The records give the forms so found, but a film with no such start may have missed as much."], "members": [{"member": "antipolar orthorhombic (Pbca), (011)", "note": "It was cut through a plane of cations, which left at least one face grooved or stepped, with its outer plane only partly filled. Its layers here are equal groups of cations in order of their heights as cut, and one may span two planes.", "r²SCAN+rVV10": 1.804, "r²SCAN": 1.54, "PBEsol": 1.448, "LDA": 1.704, "one-shot HSE06": 1.413}, {"member": "antipolar orthorhombic (Pbca), (201)", "r²SCAN+rVV10": 1.764, "r²SCAN": 1.529, "PBEsol": 1.443, "LDA": 1.685, "one-shot HSE06": 1.447}, {"member": "antipolar orthorhombic (Pbca), (210)", "r²SCAN+rVV10": 1.872, "r²SCAN": 1.634, "PBEsol": 1.504, "LDA": 1.703, "one-shot HSE06": 1.506}, {"member": "cubic (Fm-3m), (110)", "note": "It has left its phase, as it was cut."}, {"member": "monoclinic (P2₁/c), (-101)", "r²SCAN+rVV10": 1.654, "r²SCAN": 1.465, "PBEsol": 1.342, "LDA": 1.517, "one-shot HSE06": 1.367, "HSE06": 1.367}, {"member": "monoclinic (P2₁/c), (011)", "r²SCAN+rVV10": 1.802, "r²SCAN": 1.589, "PBEsol": 1.49, "LDA": 1.689, "one-shot HSE06": 1.486, "HSE06": 1.486}, {"member": "monoclinic (P2₁/c), (101)", "r²SCAN+rVV10": 1.929, "r²SCAN": 1.696, "PBEsol": 1.61, "LDA": 1.858, "one-shot HSE06": 1.574, "HSE06": 1.575}, {"member": "monoclinic (P2₁/c), (110)", "r²SCAN+rVV10": 1.712, "r²SCAN": 1.492, "PBEsol": 1.373, "LDA": 1.563, "one-shot HSE06": 1.373, "HSE06": 1.371}, {"member": "non-polar orthorhombic (Pbcn), (011)", "note": "A film that we count as having left this phase is 0.10 J/m² lower in r²SCAN+rVV10. ZrO2's free Pbcn crystal isn't quite a minimum in r²SCAN+rVV10. Any faces with which it leaves its phase are passed over, so its faces needn't be those that it has at other thicknesses.", "r²SCAN+rVV10": 1.88, "r²SCAN": 1.706, "PBEsol": 1.516, "LDA": 1.637, "one-shot HSE06": 1.63, "HSE06": 1.622}, {"member": "non-polar orthorhombic (Pbcn), (101)", "note": "It has left its phase, as it was cut. ZrO2's free Pbcn crystal isn't quite a minimum in r²SCAN+rVV10. A further search with PET-MAD did find a form that passes our marks. We set that aside, since its surface energy is well above like films'."}, {"member": "polar orthorhombic (Pca2₁), (011)", "note": "A film that we count as having left this phase is 0.37 J/m² lower in r²SCAN+rVV10. Its faces have over 11 μC/cm² of uncancelled charge. Any faces with which it leaves its phase are passed over, so its faces needn't be those that it has at other thicknesses."}, {"member": "polar orthorhombic (Pca2₁), (101)", "note": "A film that we count as having left this phase is 0.24 J/m² lower in r²SCAN+rVV10. Its faces have over 11 μC/cm² of uncancelled charge. Any faces with which it leaves its phase are passed over, so its faces needn't be those that it has at other thicknesses."}, {"member": "polar orthorhombic (Pca2₁), (110)", "r²SCAN+rVV10": 1.885, "r²SCAN": 1.654, "PBEsol": 1.527, "LDA": 1.723, "one-shot HSE06": 1.532, "HSE06": 1.53}, {"member": "tetragonal (P4₂/nmc), (100)", "note": "It has left its phase, as it was cut."}, {"member": "tetragonal (P4₂/nmc), (112)", "note": "A film that we count as having left this phase is 0.11 J/m² lower in r²SCAN+rVV10. Any faces with which it leaves its phase are passed over, so its faces needn't be those that it has at other thicknesses.", "r²SCAN+rVV10": 1.909, "r²SCAN": 1.656, "PBEsol": 1.565, "LDA": 1.837, "one-shot HSE06": 1.533, "HSE06": 1.535}], "agreement": {"margin": 0.02, "all methods": {"on_each_member's_sign": {"agree": 10, "disagree": 0}, "on_each_pair's_order": {"agree": 27, "disagree": 8, "too_close_to_tell": 10}}, "r²SCAN against r²SCAN+rVV10": {"on_each_member's_sign": {"agree": 10, "disagree": 0}, "on_each_pair's_order": {"agree": 36, "disagree": 1, "too_close_to_tell": 8}, "mean_difference": -0.225, "mean_absolute_difference_as_percent_of_the_mean_size": 12.4, "mean_absolute_difference_in_changes_between_members_as_percent_of_their_mean_size": 30.0}, "PBEsol against r²SCAN+rVV10": {"on_each_member's_sign": {"agree": 10, "disagree": 0}, "on_each_pair's_order": {"agree": 38, "disagree": 0, "too_close_to_tell": 7}, "mean_difference": -0.339, "mean_absolute_difference_as_percent_of_the_mean_size": 18.6, "mean_absolute_difference_in_changes_between_members_as_percent_of_their_mean_size": 24.6}, "LDA against r²SCAN+rVV10": {"on_each_member's_sign": {"agree": 10, "disagree": 0}, "on_each_pair's_order": {"agree": 31, "disagree": 3, "too_close_to_tell": 11}, "mean_difference": -0.13, "mean_absolute_difference_as_percent_of_the_mean_size": 7.1, "mean_absolute_difference_in_changes_between_members_as_percent_of_their_mean_size": 59.1}, "one-shot HSE06 against r²SCAN+rVV10": {"on_each_member's_sign": {"agree": 10, "disagree": 0}, "on_each_pair's_order": {"agree": 34, "disagree": 3, "too_close_to_tell": 8}, "mean_difference": -0.335, "mean_absolute_difference_as_percent_of_the_mean_size": 18.4, "mean_absolute_difference_in_changes_between_members_as_percent_of_their_mean_size": 47.7}, "HSE06 against r²SCAN+rVV10": {"on_each_member's_sign": {"agree": 7, "disagree": 0}, "on_each_pair's_order": {"agree": 15, "disagree": 2, "too_close_to_tell": 4}, "mean_difference": -0.326, "mean_absolute_difference_as_percent_of_the_mean_size": 17.9, "mean_absolute_difference_in_changes_between_members_as_percent_of_their_mean_size": 40.1}}}, {"quantity": "the film's energy over the compound's usual crystal, in meV per cation", "methods_and_checks": ["Single points, in VASP unless another code is named, on r²SCAN+rVV10 structures that the learned potential PET-MAD searched, at 0 K with static nuclei. One-shot HSE06 is HSE06's energy and levels on r²SCAN+rVV10's orbitals, without self-consistency. r²SCAN+rVV10's bare surface energies, as means over Wulff shapes, against 17 measured on oxides, nearly all by calorimetry on powders: 28% off on average (our mark is 25%), and 7 are too large in size; the changes between them are 79% off (mark 50%), and 37 of 49 go the right way. This missed our marks. The measurements disagree too: monoclinic ZrO2 has 3.45 J/m² by its heat of solution (Radha et al., 2009), and 1.93 by that of adsorbing water (Drazin and Castro, 2015). r²SCAN+rVV10's shifts of the outer atoms, against 18 from diffraction on TiO2, Al2O3, MgO and ZnO: 64% off on average (our mark is 40%), and 12 are too large in size; 16 of 18 have the right sign. This missed our marks. A search with twice the effort, from another seed, found a lower form, by over 0.02 J/m², in 0 of 40 bare films that keep their phase. The largest gain was 0.00 J/m², or 0% of their mean surface energy. The records give the forms so found, but a film with no such start may have missed as much."], "members": [{"member": "antipolar orthorhombic (Pbca), (011)", "note": "It was cut through a plane of cations, which left at least one face grooved or stepped, with its outer plane only partly filled. Its layers here are equal groups of cations in order of their heights as cut, and one may span two planes.", "r²SCAN+rVV10": 539.4, "r²SCAN": 482.3, "PBEsol": 457.2, "LDA": 516.2, "one-shot HSE06": 460.6}, {"member": "antipolar orthorhombic (Pbca), (201)", "r²SCAN+rVV10": 539.4, "r²SCAN": 489.1, "PBEsol": 465.0, "LDA": 521.5, "one-shot HSE06": 479.6}, {"member": "antipolar orthorhombic (Pbca), (210)", "r²SCAN+rVV10": 561.8, "r²SCAN": 511.9, "PBEsol": 475.5, "LDA": 518.4, "one-shot HSE06": 489.7}, {"member": "cubic (Fm-3m), (110)", "note": "It has left its phase, as it was cut.", "r²SCAN+rVV10": 578.7, "r²SCAN": 530.0, "PBEsol": 483.6, "LDA": 514.3, "one-shot HSE06": 508.0, "HSE06": 505.8}, {"member": "monoclinic (P2₁/c), (-101)", "r²SCAN+rVV10": 456.6, "r²SCAN": 404.5, "PBEsol": 370.3, "LDA": 418.7, "one-shot HSE06": 377.4, "HSE06": 377.2}, {"member": "monoclinic (P2₁/c), (011)", "r²SCAN+rVV10": 533.2, "r²SCAN": 470.3, "PBEsol": 441.0, "LDA": 499.9, "one-shot HSE06": 439.8, "HSE06": 439.8}, {"member": "monoclinic (P2₁/c), (101)", "r²SCAN+rVV10": 624.8, "r²SCAN": 549.2, "PBEsol": 521.4, "LDA": 601.9, "one-shot HSE06": 509.8, "HSE06": 510.0}, {"member": "monoclinic (P2₁/c), (110)", "r²SCAN+rVV10": 514.6, "r²SCAN": 448.6, "PBEsol": 412.7, "LDA": 470.0, "one-shot HSE06": 412.7, "HSE06": 412.1}, {"member": "non-polar orthorhombic (Pbcn), (011)", "note": "A film that we count as having left this phase is 0.10 J/m² lower in r²SCAN+rVV10. ZrO2's free Pbcn crystal isn't quite a minimum in r²SCAN+rVV10. Any faces with which it leaves its phase are passed over, so its faces needn't be those that it has at other thicknesses.", "r²SCAN+rVV10": 706.0, "r²SCAN": 637.4, "PBEsol": 613.9, "LDA": 689.0, "one-shot HSE06": 597.1, "HSE06": 598.3}, {"member": "non-polar orthorhombic (Pbcn), (101)", "note": "It has left its phase, as it was cut. ZrO2's free Pbcn crystal isn't quite a minimum in r²SCAN+rVV10. A further search with PET-MAD did find a form that passes our marks. We set that aside, since its surface energy is well above like films'.", "r²SCAN+rVV10": 550.2, "r²SCAN": 471.6, "PBEsol": 459.4, "LDA": 558.0, "one-shot HSE06": 454.9, "HSE06": 453.1}, {"member": "polar orthorhombic (Pca2₁), (011)", "note": "A film that we count as having left this phase is 0.37 J/m² lower in r²SCAN+rVV10. Its faces have over 11 μC/cm² of uncancelled charge. Any faces with which it leaves its phase are passed over, so its faces needn't be those that it has at other thicknesses.", "r²SCAN+rVV10": 606.6, "r²SCAN": 548.9, "PBEsol": 516.7, "LDA": 572.0, "one-shot HSE06": 525.0, "HSE06": 524.7}, {"member": "polar orthorhombic (Pca2₁), (101)", "note": "A film that we count as having left this phase is 0.24 J/m² lower in r²SCAN+rVV10. Its faces have over 11 μC/cm² of uncancelled charge. Any faces with which it leaves its phase are passed over, so its faces needn't be those that it has at other thicknesses.", "r²SCAN+rVV10": 654.8, "r²SCAN": 600.0, "PBEsol": 568.3, "LDA": 625.3, "one-shot HSE06": 577.4, "HSE06": 577.1}, {"member": "polar orthorhombic (Pca2₁), (110)", "r²SCAN+rVV10": 581.4, "r²SCAN": 529.5, "PBEsol": 495.0, "LDA": 539.6, "one-shot HSE06": 506.5, "HSE06": 506.2}, {"member": "tetragonal (P4₂/nmc), (100)", "note": "It has left its phase, as it was cut.", "r²SCAN+rVV10": 522.7, "r²SCAN": 462.7, "PBEsol": 427.0, "LDA": 481.2, "one-shot HSE06": 436.6, "HSE06": 435.0}, {"member": "tetragonal (P4₂/nmc), (112)", "note": "A film that we count as having left this phase is 0.11 J/m² lower in r²SCAN+rVV10. Any faces with which it leaves its phase are passed over, so its faces needn't be those that it has at other thicknesses.", "r²SCAN+rVV10": 611.6, "r²SCAN": 557.6, "PBEsol": 530.2, "LDA": 584.7, "one-shot HSE06": 538.9, "HSE06": 538.2}], "agreement": {"margin": 3.0, "all methods": {"on_each_member's_sign": {"agree": 15, "disagree": 0}, "on_each_pair's_order": {"agree": 89, "disagree": 10, "too_close_to_tell": 6}}, "r²SCAN against r²SCAN+rVV10": {"on_each_member's_sign": {"agree": 15, "disagree": 0}, "on_each_pair's_order": {"agree": 98, "disagree": 3, "too_close_to_tell": 4}, "mean_difference": -59.2, "mean_absolute_difference_as_percent_of_the_mean_size": 10.3, "mean_absolute_difference_in_changes_between_members_as_percent_of_their_mean_size": 15.0}, "PBEsol against r²SCAN+rVV10": {"on_each_member's_sign": {"agree": 15, "disagree": 0}, "on_each_pair's_order": {"agree": 100, "disagree": 2, "too_close_to_tell": 3}, "mean_difference": -89.6, "mean_absolute_difference_as_percent_of_the_mean_size": 15.7, "mean_absolute_difference_in_changes_between_members_as_percent_of_their_mean_size": 12.4}, "LDA against r²SCAN+rVV10": {"on_each_member's_sign": {"agree": 15, "disagree": 0}, "on_each_pair's_order": {"agree": 95, "disagree": 6, "too_close_to_tell": 4}, "mean_difference": -31.4, "mean_absolute_difference_as_percent_of_the_mean_size": 5.7, "mean_absolute_difference_in_changes_between_members_as_percent_of_their_mean_size": 25.7}, "one-shot HSE06 against r²SCAN+rVV10": {"on_each_member's_sign": {"agree": 15, "disagree": 0}, "on_each_pair's_order": {"agree": 98, "disagree": 4, "too_close_to_tell": 3}, "mean_difference": -84.5, "mean_absolute_difference_as_percent_of_the_mean_size": 14.8, "mean_absolute_difference_in_changes_between_members_as_percent_of_their_mean_size": 25.0}, "HSE06 against r²SCAN+rVV10": {"on_each_member's_sign": {"agree": 12, "disagree": 0}, "on_each_pair's_order": {"agree": 63, "disagree": 2, "too_close_to_tell": 1}, "mean_difference": -88.6, "mean_absolute_difference_as_percent_of_the_mean_size": 15.3, "mean_absolute_difference_in_changes_between_members_as_percent_of_their_mean_size": 20.9}}}, {"quantity": "the film's gap, in eV", "methods_and_checks": ["Single points, in VASP unless another code is named, on r²SCAN+rVV10 structures that the learned potential PET-MAD searched, at 0 K with static nuclei. One-shot HSE06 is HSE06's energy and levels on r²SCAN+rVV10's orbitals, without self-consistency. The crystals' ionisation energies in HSE06, one-shot or self-consistent, against 9 from photoemission on oxides and GaN: 7% off on average (our mark is 10%), and 3 are too large in size; the changes between them are 71% off (mark 50%), and 24 of 27 go the right way. This missed our marks. A search with twice the effort, from another seed, found a lower form, by over 0.02 J/m², in 0 of 40 bare films that keep their phase. The largest gain was 0.00 J/m², or 0% of their mean surface energy. The records give the forms so found, but a film with no such start may have missed as much. One-shot gaps are wider than self-consistent ones by 10% in TiO2, 32% in CeO2, and within 5% of them in our other compounds that had both."], "members": [{"member": "antipolar orthorhombic (Pbca), (011)", "note": "It was cut through a plane of cations, which left at least one face grooved or stepped, with its outer plane only partly filled. Its layers here are equal groups of cations in order of their heights as cut, and one may span two planes.", "r²SCAN+rVV10": 3.9, "one-shot HSE06": 5.11}, {"member": "antipolar orthorhombic (Pbca), (201)", "r²SCAN+rVV10": 4.04, "one-shot HSE06": 5.22}, {"member": "antipolar orthorhombic (Pbca), (210)", "r²SCAN+rVV10": 3.98, "one-shot HSE06": 5.18}, {"member": "cubic (Fm-3m), (110)", "note": "It has left its phase, as it was cut.", "r²SCAN+rVV10": 3.7, "one-shot HSE06": 4.87, "HSE06": 4.76}, {"member": "monoclinic (P2₁/c), (-101)", "r²SCAN+rVV10": 4.35, "one-shot HSE06": 5.55, "HSE06": 5.44}, {"member": "monoclinic (P2₁/c), (011)", "r²SCAN+rVV10": 4.19, "one-shot HSE06": 5.38, "HSE06": 5.28}, {"member": "monoclinic (P2₁/c), (101)", "r²SCAN+rVV10": 4.39, "one-shot HSE06": 5.59, "HSE06": 5.47}, {"member": "monoclinic (P2₁/c), (110)", "r²SCAN+rVV10": 4.19, "one-shot HSE06": 5.33, "HSE06": 5.18}, {"member": "non-polar orthorhombic (Pbcn), (011)", "note": "A film that we count as having left this phase is 0.10 J/m² lower in r²SCAN+rVV10. ZrO2's free Pbcn crystal isn't quite a minimum in r²SCAN+rVV10. Any faces with which it leaves its phase are passed over, so its faces needn't be those that it has at other thicknesses.", "r²SCAN+rVV10": 4.42, "one-shot HSE06": 5.53, "HSE06": 5.36}, {"member": "non-polar orthorhombic (Pbcn), (101)", "note": "It has left its phase, as it was cut. ZrO2's free Pbcn crystal isn't quite a minimum in r²SCAN+rVV10. A further search with PET-MAD did find a form that passes our marks. We set that aside, since its surface energy is well above like films'.", "r²SCAN+rVV10": 4.34, "one-shot HSE06": 5.54, "HSE06": 5.43}, {"member": "polar orthorhombic (Pca2₁), (011)", "note": "A film that we count as having left this phase is 0.37 J/m² lower in r²SCAN+rVV10. Its faces have over 11 μC/cm² of uncancelled charge. Any faces with which it leaves its phase are passed over, so its faces needn't be those that it has at other thicknesses.", "r²SCAN+rVV10": 2.87, "one-shot HSE06": 3.99, "HSE06": 3.73}, {"member": "polar orthorhombic (Pca2₁), (101)", "note": "A film that we count as having left this phase is 0.24 J/m² lower in r²SCAN+rVV10. Its faces have over 11 μC/cm² of uncancelled charge. Any faces with which it leaves its phase are passed over, so its faces needn't be those that it has at other thicknesses.", "r²SCAN+rVV10": 2.65, "one-shot HSE06": 3.84, "HSE06": 3.6}, {"member": "polar orthorhombic (Pca2₁), (110)", "r²SCAN+rVV10": 3.98, "one-shot HSE06": 5.18, "HSE06": 5.07}, {"member": "tetragonal (P4₂/nmc), (100)", "note": "It has left its phase, as it was cut.", "r²SCAN+rVV10": 4.02, "one-shot HSE06": 5.2, "HSE06": 5.1}, {"member": "tetragonal (P4₂/nmc), (112)", "note": "A film that we count as having left this phase is 0.11 J/m² lower in r²SCAN+rVV10. Any faces with which it leaves its phase are passed over, so its faces needn't be those that it has at other thicknesses.", "r²SCAN+rVV10": 3.97, "one-shot HSE06": 5.18, "HSE06": 5.07}], "agreement": {"margin": 0.05, "all methods": {"on_each_member's_sign": {"agree": 15, "disagree": 0}, "on_each_pair's_order": {"agree": 88, "disagree": 2, "too_close_to_tell": 15}}, "one-shot HSE06 against r²SCAN+rVV10": {"on_each_member's_sign": {"agree": 15, "disagree": 0}, "on_each_pair's_order": {"agree": 88, "disagree": 0, "too_close_to_tell": 17}, "mean_difference": 1.18, "mean_absolute_difference_as_percent_of_the_mean_size": 30.0, "mean_absolute_difference_in_changes_between_members_as_percent_of_their_mean_size": 6.4}, "HSE06 against r²SCAN+rVV10": {"on_each_member's_sign": {"agree": 12, "disagree": 0}, "on_each_pair's_order": {"agree": 56, "disagree": 2, "too_close_to_tell": 8}, "mean_difference": 1.03, "mean_absolute_difference_as_percent_of_the_mean_size": 26.4, "mean_absolute_difference_in_changes_between_members_as_percent_of_their_mean_size": 13.8}}}, {"quantity": "the crystal's ionisation energy through the film's faces, as their mean, in eV", "methods_and_checks": ["Single points, in VASP unless another code is named, on r²SCAN+rVV10 structures that the learned potential PET-MAD searched, at 0 K with static nuclei. One-shot HSE06 is HSE06's energy and levels on r²SCAN+rVV10's orbitals, without self-consistency. The crystals' ionisation energies in HSE06, one-shot or self-consistent, against 9 from photoemission on oxides and GaN: 7% off on average (our mark is 10%), and 3 are too large in size; the changes between them are 71% off (mark 50%), and 24 of 27 go the right way. This missed our marks. A search with twice the effort, from another seed, found a lower form, by over 0.02 J/m², in 0 of 40 bare films that keep their phase. The largest gain was 0.00 J/m², or 0% of their mean surface energy. The records give the forms so found, but a film with no such start may have missed as much. One-shot gaps are wider than self-consistent ones by 10% in TiO2, 32% in CeO2, and within 5% of them in our other compounds that had both."], "members": [{"member": "antipolar orthorhombic (Pbca), (011)", "note": "It was cut through a plane of cations, which left at least one face grooved or stepped, with its outer plane only partly filled. Its layers here are equal groups of cations in order of their heights as cut, and one may span two planes.", "r²SCAN+rVV10": 7.07, "one-shot HSE06": 7.82}, {"member": "antipolar orthorhombic (Pbca), (201)", "r²SCAN+rVV10": 6.41, "one-shot HSE06": 7.17}, {"member": "antipolar orthorhombic (Pbca), (210)", "r²SCAN+rVV10": 6.26, "one-shot HSE06": 7.01}, {"member": "cubic (Fm-3m), (110)", "note": "It has left its phase, as it was cut."}, {"member": "monoclinic (P2₁/c), (-101)", "r²SCAN+rVV10": 6.67, "one-shot HSE06": 7.41, "HSE06": 7.34}, {"member": "monoclinic (P2₁/c), (011)", "r²SCAN+rVV10": 6.29, "one-shot HSE06": 7.02, "HSE06": 6.94}, {"member": "monoclinic (P2₁/c), (101)", "r²SCAN+rVV10": 6.2, "one-shot HSE06": 6.93, "HSE06": 6.85}, {"member": "monoclinic (P2₁/c), (110)", "r²SCAN+rVV10": 6.08, "one-shot HSE06": 6.81, "HSE06": 6.74}, {"member": "non-polar orthorhombic (Pbcn), (011)", "note": "A film that we count as having left this phase is 0.10 J/m² lower in r²SCAN+rVV10. ZrO2's free Pbcn crystal isn't quite a minimum in r²SCAN+rVV10. Any faces with which it leaves its phase are passed over, so its faces needn't be those that it has at other thicknesses.", "r²SCAN+rVV10": 6.38, "one-shot HSE06": 7.13, "HSE06": 7.04}, {"member": "non-polar orthorhombic (Pbcn), (101)", "note": "It has left its phase, as it was cut. ZrO2's free Pbcn crystal isn't quite a minimum in r²SCAN+rVV10. A further search with PET-MAD did find a form that passes our marks. We set that aside, since its surface energy is well above like films'."}, {"member": "polar orthorhombic (Pca2₁), (011)", "note": "A film that we count as having left this phase is 0.37 J/m² lower in r²SCAN+rVV10. Its faces have over 11 μC/cm² of uncancelled charge. Any faces with which it leaves its phase are passed over, so its faces needn't be those that it has at other thicknesses."}, {"member": "polar orthorhombic (Pca2₁), (101)", "note": "A film that we count as having left this phase is 0.24 J/m² lower in r²SCAN+rVV10. Its faces have over 11 μC/cm² of uncancelled charge. Any faces with which it leaves its phase are passed over, so its faces needn't be those that it has at other thicknesses."}, {"member": "polar orthorhombic (Pca2₁), (110)", "r²SCAN+rVV10": 6.11, "one-shot HSE06": 6.85, "HSE06": 6.78}, {"member": "tetragonal (P4₂/nmc), (100)", "note": "It has left its phase, as it was cut."}, {"member": "tetragonal (P4₂/nmc), (112)", "note": "A film that we count as having left this phase is 0.11 J/m² lower in r²SCAN+rVV10. Any faces with which it leaves its phase are passed over, so its faces needn't be those that it has at other thicknesses.", "r²SCAN+rVV10": 7.09, "one-shot HSE06": 7.82, "HSE06": 7.79}], "agreement": {"margin": 0.05, "all methods": {"on_each_member's_sign": {"agree": 10, "disagree": 0}, "on_each_pair's_order": {"agree": 41, "disagree": 0, "too_close_to_tell": 4}}, "one-shot HSE06 against r²SCAN+rVV10": {"on_each_member's_sign": {"agree": 10, "disagree": 0}, "on_each_pair's_order": {"agree": 41, "disagree": 0, "too_close_to_tell": 4}, "mean_difference": 0.741, "mean_absolute_difference_as_percent_of_the_mean_size": 11.5, "mean_absolute_difference_in_changes_between_members_as_percent_of_their_mean_size": 3.0}, "HSE06 against r²SCAN+rVV10": {"on_each_member's_sign": {"agree": 7, "disagree": 0}, "on_each_pair's_order": {"agree": 20, "disagree": 0, "too_close_to_tell": 1}, "mean_difference": 0.666, "mean_absolute_difference_as_percent_of_the_mean_size": 10.4, "mean_absolute_difference_in_changes_between_members_as_percent_of_their_mean_size": 4.6}}}, {"quantity": "the mean surface stress, in N/m", "methods_and_checks": ["Single points, in VASP unless another code is named, on r²SCAN+rVV10 structures that the learned potential PET-MAD searched, at 0 K with static nuclei. One-shot HSE06 is HSE06's energy and levels on r²SCAN+rVV10's orbitals, without self-consistency. It hasn't been checked against measurements. A search with twice the effort, from another seed, found a lower form, by over 0.02 J/m², in 0 of 40 bare films that keep their phase. The largest gain was 0.00 J/m², or 0% of their mean surface energy. The records give the forms so found, but a film with no such start may have missed as much."], "members": [{"member": "antipolar orthorhombic (Pbca), (011)", "note": "It was cut through a plane of cations, which left at least one face grooved or stepped, with its outer plane only partly filled. Its layers here are equal groups of cations in order of their heights as cut, and one may span two planes.", "r²SCAN+rVV10": 1.54}, {"member": "antipolar orthorhombic (Pbca), (201)", "r²SCAN+rVV10": 3.02}, {"member": "antipolar orthorhombic (Pbca), (210)", "r²SCAN+rVV10": -1.01}, {"member": "cubic (Fm-3m), (110)", "note": "It has left its phase, as it was cut."}, {"member": "monoclinic (P2₁/c), (-101)", "r²SCAN+rVV10": -0.98}, {"member": "monoclinic (P2₁/c), (011)", "r²SCAN+rVV10": 0.34}, {"member": "monoclinic (P2₁/c), (101)", "r²SCAN+rVV10": 0.72}, {"member": "monoclinic (P2₁/c), (110)", "r²SCAN+rVV10": -0.54}, {"member": "non-polar orthorhombic (Pbcn), (011)", "note": "A film that we count as having left this phase is 0.10 J/m² lower in r²SCAN+rVV10. ZrO2's free Pbcn crystal isn't quite a minimum in r²SCAN+rVV10. Any faces with which it leaves its phase are passed over, so its faces needn't be those that it has at other thicknesses.", "r²SCAN+rVV10": -1.7}, {"member": "non-polar orthorhombic (Pbcn), (101)", "note": "It has left its phase, as it was cut. ZrO2's free Pbcn crystal isn't quite a minimum in r²SCAN+rVV10. A further search with PET-MAD did find a form that passes our marks. We set that aside, since its surface energy is well above like films'."}, {"member": "polar orthorhombic (Pca2₁), (011)", "note": "A film that we count as having left this phase is 0.37 J/m² lower in r²SCAN+rVV10. Its faces have over 11 μC/cm² of uncancelled charge. Any faces with which it leaves its phase are passed over, so its faces needn't be those that it has at other thicknesses."}, {"member": "polar orthorhombic (Pca2₁), (101)", "note": "A film that we count as having left this phase is 0.24 J/m² lower in r²SCAN+rVV10. Its faces have over 11 μC/cm² of uncancelled charge. Any faces with which it leaves its phase are passed over, so its faces needn't be those that it has at other thicknesses."}, {"member": "polar orthorhombic (Pca2₁), (110)", "r²SCAN+rVV10": -0.77}, {"member": "tetragonal (P4₂/nmc), (100)", "note": "It has left its phase, as it was cut."}, {"member": "tetragonal (P4₂/nmc), (112)", "note": "A film that we count as having left this phase is 0.11 J/m² lower in r²SCAN+rVV10. Any faces with which it leaves its phase are passed over, so its faces needn't be those that it has at other thicknesses.", "r²SCAN+rVV10": 1.43}]}, {"quantity": "the vacuum's level beside the polarisation's negative face, over that beside its positive one, in eV", "methods_and_checks": ["Single points, in VASP unless another code is named, on r²SCAN+rVV10 structures that the learned potential PET-MAD searched, at 0 K with static nuclei. One-shot HSE06 is HSE06's energy and levels on r²SCAN+rVV10's orbitals, without self-consistency. It hasn't been checked against measurements. A search with twice the effort, from another seed, found a lower form, by over 0.02 J/m², in 0 of 40 bare films that keep their phase. The largest gain was 0.00 J/m², or 0% of their mean surface energy. The records give the forms so found, but a film with no such start may have missed as much."], "members": [{"member": "polar orthorhombic (Pca2₁), (011)", "note": "A film that we count as having left this phase is 0.37 J/m² lower in r²SCAN+rVV10. Its faces have over 11 μC/cm² of uncancelled charge. Any faces with which it leaves its phase are passed over, so its faces needn't be those that it has at other thicknesses.", "r²SCAN+rVV10": 1.7, "r²SCAN": 1.73, "PBEsol": 1.56, "LDA": 1.57}, {"member": "polar orthorhombic (Pca2₁), (101)", "note": "A film that we count as having left this phase is 0.24 J/m² lower in r²SCAN+rVV10. Its faces have over 11 μC/cm² of uncancelled charge. Any faces with which it leaves its phase are passed over, so its faces needn't be those that it has at other thicknesses.", "r²SCAN+rVV10": 1.68, "r²SCAN": 1.67, "PBEsol": 1.52, "LDA": 1.53}], "agreement": {"margin": 0.05, "all methods": {"on_each_member's_sign": {"agree": 2, "disagree": 0}, "on_each_pair's_order": {"agree": 0, "disagree": 0, "too_close_to_tell": 1}}, "r²SCAN against r²SCAN+rVV10": {"on_each_member's_sign": {"agree": 2, "disagree": 0}, "on_each_pair's_order": {"agree": 0, "disagree": 0, "too_close_to_tell": 1}, "mean_difference": 0.01, "mean_absolute_difference_as_percent_of_the_mean_size": 1.2, "mean_absolute_difference_in_changes_between_members_as_percent_of_their_mean_size": null}, "PBEsol against r²SCAN+rVV10": {"on_each_member's_sign": {"agree": 2, "disagree": 0}, "on_each_pair's_order": {"agree": 0, "disagree": 0, "too_close_to_tell": 1}, "mean_difference": -0.15, "mean_absolute_difference_as_percent_of_the_mean_size": 8.9, "mean_absolute_difference_in_changes_between_members_as_percent_of_their_mean_size": null}, "LDA against r²SCAN+rVV10": {"on_each_member's_sign": {"agree": 2, "disagree": 0}, "on_each_pair's_order": {"agree": 0, "disagree": 0, "too_close_to_tell": 1}, "mean_difference": -0.14, "mean_absolute_difference_as_percent_of_the_mean_size": 8.3, "mean_absolute_difference_in_changes_between_members_as_percent_of_their_mean_size": null}}}, {"quantity": "the polar shift in the film's middle, as a percentage of the crystal's", "methods_and_checks": ["Single points, in VASP unless another code is named, on r²SCAN+rVV10 structures that the learned potential PET-MAD searched, at 0 K with static nuclei. One-shot HSE06 is HSE06's energy and levels on r²SCAN+rVV10's orbitals, without self-consistency. It hasn't been checked against measurements. A search with twice the effort, from another seed, found a lower form, by over 0.02 J/m², in 0 of 40 bare films that keep their phase. The largest gain was 0.00 J/m², or 0% of their mean surface energy. The records give the forms so found, but a film with no such start may have missed as much."], "members": [{"member": "polar orthorhombic (Pca2₁), (011)", "note": "A film that we count as having left this phase is 0.37 J/m² lower in r²SCAN+rVV10. Its faces have over 11 μC/cm² of uncancelled charge. Any faces with which it leaves its phase are passed over, so its faces needn't be those that it has at other thicknesses.", "r²SCAN+rVV10": 37.0}, {"member": "polar orthorhombic (Pca2₁), (101)", "note": "A film that we count as having left this phase is 0.24 J/m² lower in r²SCAN+rVV10. Its faces have over 11 μC/cm² of uncancelled charge. Any faces with which it leaves its phase are passed over, so its faces needn't be those that it has at other thicknesses.", "r²SCAN+rVV10": 60.0}, {"member": "polar orthorhombic (Pca2₁), (110)", "r²SCAN+rVV10": 98.0}]}]}